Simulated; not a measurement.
{"formula": "V6CrSi", "space_group": "Amm2", "property": "optical response and colour of a metal", "method": {"name": "r²SCAN", "program": "dft", "known_error": "In our tests on 21 metals, its reflectance near 633 nm missed the measured one by 4 percentage points in the median, but by 19 to 28 in copper, TiN and AuAl₂, and in an earlier test by 38 in VN."}, "notes": ["The spectrum is that of independent particles, without local fields or spin–orbit coupling. The free electrons' damping isn't calculated, but taken as 0.1 eV. The transitions between bands are smeared by 0.1 eV, and their lifetimes, which would smooth peaks and dips, are left out.", "A reflectance is a flat surface's at normal incidence, and the colour is that of its mirror reflection in daylight. They and ε are means over polarisations. The film is free-standing and has that mean ε, and the sunlight is AM1.5G. The sphere is far smaller than the wavelength, and a value for a range is a mean over photon energy. The dip is the lowest clear local minimum from 390 to 750 nm, and its place is only rough.", "The lowest plasmon is taken as the first energy at which ε₁ rises through zero with an ε₂ under 2, or under 5 if that zero is sharp. The strongest peak of energy loss can lie far higher. Over 8 eV ε₁ often grazes zero, so the plasmon can be many eV wide, and another zero could have counted. Its energy hasn't been tested against measurement.", "The remaining notes are on the crystal's structure and ground state.", "r²SCAN puts the magnetic metals Cr, Fe and Co too low in energy beside many of their compounds, so one that has been made can seem unstable, most of all where that element is among its competing phases."], "caution": "The crystal's structure or ground state is in some doubt; see the notes after the results.", "structure": {"cell": {"a": 4.16, "b": 5.871, "c": 8.35}, "sites": [["V", "2a", 0, 0, 0], ["V", "2b", 0.5, 0, 0.2591], ["V", "4d", 0, 0.2389, 0.2589], ["V", "4e", 0.5, 0.2445, 0.5095], ["Cr", "2a", 0, 0, 0.5193], ["Si", "2b", 0.5, 0, 0.7632]], "relaxed_in": "r²SCAN", "starting_structure": "a calculated one from the Alexandria database"}, "values": {"unscreened_plasma_energy_of_free_electrons_eV": 3.79, "least_unscreened_plasma_energy_over_polarisations_eV": 2.92, "polarisation_of_plasmon_and_onset": "along b", "lowest_plasmon_eV": 17.86, "interband_onset_eV": null, "reflectance_percent": {"450 nm": 53, "550 nm": 54, "633 nm": 58, "650 nm": 59}, "permittivity_at_633_nm": {"ε1": -0.76, "ε2": 25}, "dip_in_reflectance": {"wavelength_nm": 420, "reflectance_percent": 53}, "interband_ε2": {"0.5 eV": 70, "0.75 eV": 62, "1 eV": 62, "1.25 eV": 46, "1.5 eV": 36, "2 eV": 24, "3 eV": 24, "5 eV": 10}, "plasmonic_quality_−ε1/ε2_at_633_nm": 0.03, "colour_CIELAB": {"L*": 79, "a*": 2, "b*": 2, "C*": 3}, "sunlight_absorbed_by_an_opaque_piece_percent": 38, "daylight_through_a_10_nm_film_percent": 19, "width_of_hyperbolic_range_eV": 0.0, "absorption_of_a_small_sphere_in_water_um2_per_um3": {"400 to 700 nm": 10, "700 to 1350 nm": 3.6}, "mean_interband_ε2_from_800_to_2500_nm": 54}, "ground_state": {"method": "r²SCAN", "program": "dft", "energy_above_hull_meV_per_atom": 63, "magnetic_order": "none"}, "notes_on_the_results": {"notes": ["The free electrons' plasma energy is 3.79 eV (2.9 along a, 4.4 along b and 3.8 along c). The plasmon is given for light polarised along b, where the crystal conducts best. That polarisation's ε₁ first rises through zero at 0.62 eV, but with an ε₂ of 72 that is too damped to count as a plasmon. The lowest zero that is sharp, or has little loss, is the plasmon at 17.86 eV.", "Up to 8 eV, the mean ε₂ of the transitions between bands has a local peak of 29 at 3.4 eV. For light polarised along b, the ε₂ of the transitions between bands is already over 1 at 0.3 eV, the lowest energy that is looked at, so no onset is given. A clear window, in which it stays under 1 just above the plasmon, is looked for only where the plasmon lies under 5 eV.", "At 633 nm, by axis, ε is 0.43 + 26i along a, −2.9 + 23i along b and 0.19 + 26i along c.", "The absorption of a small sphere of it in water has no strong, clear peak between 0.5 and 5 eV, but rises to 43 μm² per μm³ by 5 eV. The sphere's plasmon needs ε₁ near −3.5 and a small ε₂.", "From 0.56 eV to 1.24 eV, ε₁ is negative for one polarisation and positive for another, and that is the widest of several such stretches. But to count as hyperbolic it has to be larger in size than ε₂ in both, and no such range is 0.05 eV wide. Within that stretch it comes nearest at 1.03 eV, where ε is 15 + 65i along a, −15 + 66i along b and −7.1 + 54i along c.", "The remaining notes are on the crystal's structure and ground state.", "Another structure of this formula, one from Alexandria in space group Pm-3, lies 39 meV per atom below the crystal."]}, "run_times": {"this_property": ["r²SCAN single point with independent-particle optics (8 atoms, 648 k-points, 324-point k-mesh for the optics, 117 bands, k·p interpolation between the k-points): 93 s on 4 vCPUs (Intel Xeon)."]}}